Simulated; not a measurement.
{"formula": "YMn4Al8", "space_group": "I4/mmm", "property": "orbital make-up of the electronic states", "method": {"name": "r²SCAN, with Löwdin's projections of the states", "program": "our DFT code", "known_error": "In our tests on 61 crystals, our DFT code and VASP agreed within 0.05 eV on a centre and 1 point on a share nine times in ten, but another choice of orbitals often changes a share by 10 to 60% of itself, and typically moves a centre by 0.1 eV, or by 0.3 for an early metal's d and 0.7 for a metal's p."}, "notes": ["Our DFT code projects the states on free atoms' orbitals, made orthogonal by Löwdin's method, and our own script averages over energy, so counts and shares are approximate.", "A shell's centre is the mean energy of the middle 80% of its filled states, over all its element's atoms, and its marks are the means around their 10% and 90% points. Its count includes its share of the bonds, so a formally empty shell has one too.", "Energies are from the Fermi level, and states are counted down to −12 eV, or −17 for Y 4d and Al 3p. A shell may have gaps between its marks, so its centre is a mean and needn't be a level. Weight in a distant band can pull a mark far out, and the centre too.", "Densities of states are of both spins, and are converged to about 5%, except beside narrow peaks and in dips. Those at the Fermi level are averaged over about 0.1 eV, so beside a steep edge they take in its tail.", "The rest of the states lies in shells that aren't named, such as most elements' outer s, or in no orbital, as between the atoms. Most metals' empty p shells aren't projected on, so their neighbours' counts and shares take in part of that weight.", "The d shell of Y is wide enough to take in part of the neighbours' states, so its weight in the filled states and at the Fermi level can be too high.", "The remaining notes are on the crystal's structure and ground state.", "A non-collinear magnetic order, of which none was calculated, may be lower.", "r²SCAN can give a metal moments that are too large, or that the real one lacks, and can choose the wrong order."], "caution": "The crystal's structure or ground state is in some doubt; see the notes after the results.", "values": {"filled_shells": {"Y 4d": {"electrons_per_atom": 2.3, "centre_eV": -2.46, "lower_mark_eV": -6.0, "upper_mark_eV": -0.6}, "Mn 3d": {"electrons_per_atom": 5.9, "centre_eV": -2.39, "lower_mark_eV": -4.1, "upper_mark_eV": -0.6}, "Al 3p": {"electrons_per_atom": 2.3, "centre_eV": -3.63, "lower_mark_eV": -7.6, "upper_mark_eV": -0.9}}, "states_at_the_fermi_level_per_eV_per_atom": 0.3, "mean_states_per_eV_per_atom_in_ranges_from_the_fermi_level": {"−1.5 to 0 eV": 0.61, "−0.3 to 0 eV": 0.43, "0 to 0.3 eV": 0.3, "0 to 1.5 eV": 0.56}, "shares_at_the_fermi_level_percent": {"Mn 3d": 53, "Al 3p": 25, "Y 4d": 8, "the rest": 14}, "states_at_the_fermi_level_per_eV_per_atom_of_its_element": {"Y 4d": 0.29, "Mn 3d": 0.51, "Al 3p": 0.12}}, "structure": {"cell": {"a": 8.892, "c": 5.088}, "sites": [["Y", "2a", 0, 0, 0], ["Mn", "8f", 0.25, 0.25, 0.25], ["Al", "8i", 0.3421, 0, 0], ["Al", "8j", 0.2786, 0.5, 0]], "relaxed_in": "r²SCAN", "starting_structure": "a calculated one from the Materials Project"}, "ground_state": {"method": "r²SCAN", "program": "our DFT code", "energy_above_hull_meV_per_atom": 0, "magnetic_order": "antiferromagnetic"}, "notes_on_the_results": {"notes": ["Within 1.5 eV of the Fermi level the density of states, per eV and atom and averaged over about 0.1 eV, is highest (0.77) at −1.30 eV. Within 1.5 eV of the Fermi level it is lowest (0.27) at +0.10 eV.", "The remaining notes are on the crystal's structure and ground state.", "Against the structure on which the magnetic orders were first compared, the lowest one's relaxation strains the crystal by up to 2.3%."]}, "run_times": {"this_property": ["Our DFT code, r²SCAN single point with density of states (26 atoms, 112 k-points, 832-point k-mesh for the density of states, spin-polarised): 32 s on 16 vCPUs (AMD EPYC)."]}}